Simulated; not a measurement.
{"formula": "Li2PtO3", "space_group": "C2/m", "property": "Seebeck coefficient against doping and temperature", "of": {"carriers": "electrons"}, "method": {"name": "Boltzmann equation at a constant relaxation time, on r²SCAN's bands with spin–orbit coupling", "program": "The DFT code and BoltzTraP2 26.3.1", "known_error": "In our only tests with gaps over 1 eV in r²SCAN, on three oxides and TiCoSb, whose gaps reach 2.2 eV, it fell short of all 14 measured coefficients, typically by a third."}, "notes": ["BoltzTraP2 interpolated the bands from 165 k-points that symmetry leaves distinct, and misses further points near the edges by about 1 meV.", "Each mass is that of one parabolic band with as many electrons and the same conductivity or Seebeck coefficient.", "The values without an axis are for grains of all orientations side by side. In so low a symmetry the axes are the conductivity's principal ones, which are found anew at each doping and temperature.", "While one sign of carrier conducts, the coefficient depends on how the relaxation time changes with energy, and not on its length. The second set of values has scattering in proportion to the density of states, which in doped crystals missed measurements by more, nearly always falling short, and sometimes had the wrong sign.", "Doping only moves the Fermi level in the static crystal's bands, which is crude at 10²¹ per cm³. Phonon drag and polarons are left out, and whether the crystal can be so doped or so heated isn't calculated.", "The remaining notes are on the crystal's structure and ground state.", "In our tests on compounds of Rh, Ir, Pd, Pt or Au with oxygen or a halogen, the gap in r²SCAN was typically 30 to 50% narrower than HSE06's, which may itself be too wide."], "caution": "Some of these results are doubtful; see the notes after them.", "values": {"net_doping_per_cm3": [1e+18, 1e+19, 1e+20, 1e+21], "seebeck_coefficient_microvolt_per_K": {"300 K": [-603, -406, -215, -78], "600 K": [-709, -511, -316, -148], "900 K": [-775, -577, -380, -197]}, "seebeck_coefficient_with_scattering_by_density_of_states_microvolt_per_K": {"300 K": [-547, -350, -164, -10], "600 K": [-636, -437, -242, -65], "900 K": [-694, -496, -299, -113]}, "seebeck_coefficient_by_axis_microvolt_per_K": {"best conducting": {"300 K": [-603, -405, -213, -69], "600 K": [-701, -503, -308, -139], "900 K": [-767, -569, -372, -190]}, "second": {"300 K": [-610, -412, -221, -80], "600 K": [-710, -512, -316, -142], "900 K": [-768, -570, -373, -186]}, "third": {"300 K": [-587, -390, -202, -99], "600 K": [-729, -532, -340, -188], "900 K": [-812, -614, -418, -237]}}, "conductivity_over_relaxation_time_1e18_per_ohm_m_s": {"300 K": [0.018, 0.18, 1.7, 13], "600 K": [0.014, 0.14, 1.3, 11], "900 K": [0.01, 0.1, 1.0, 8.9]}, "conductivity_over_relaxation_time_by_axis_1e18_per_ohm_m_s": {"best conducting": {"300 K": [0.026, 0.26, 2.5, 18], "600 K": [0.019, 0.19, 1.9, 15], "900 K": [0.014, 0.14, 1.4, 12]}, "second": {"300 K": [0.019, 0.19, 1.9, 16], "600 K": [0.015, 0.15, 1.5, 13], "900 K": [0.012, 0.12, 1.1, 9.9]}, "third": {"300 K": [0.008, 0.079, 0.73, 5.3], "600 K": [0.0061, 0.061, 0.6, 5.3], "900 K": [0.0053, 0.053, 0.53, 5.0]}}, "fermi_level_above_the_conduction_band_bottom_eV": {"300 K": [-0.12, -0.06, 0.01, 0.13], "600 K": [-0.3, -0.18, -0.06, 0.09], "900 K": [-0.52, -0.34, -0.16, 0.04]}, "conductivity_mass_in_electron_masses": {"300 K": [1.6, 1.6, 1.6, 2.2], "600 K": [2.1, 2.1, 2.1, 2.6], "900 K": [2.7, 2.7, 2.8, 3.2]}, "seebeck_mass_in_electron_masses": {"300 K": [2.3, 2.3, 2.3, 2.7], "600 K": [2.6, 2.7, 2.7, 3.0], "900 K": [3.0, 3.0, 3.0, 3.1]}, "highest_power_factor_over_relaxation_time_1e10_W_per_m_K2_s": {"300 K": 8.8, "600 K": 24, "900 K": 35}, "doping_at_that_power_factor_per_cm3": {"300 K": 3e+20, "600 K": 1e+21, "900 K": 1e+21}, "seebeck_coefficient_at_that_power_factor_microvolt_per_K": {"300 K": -147, "600 K": -148, "900 K": -197}, "gap_of_these_bands_eV": 2.35}, "structure": {"cell": {"a": 5.195, "b": 8.986, "c": 5.071, "beta": 110}, "sites": [["Li", "2a", 0, 0, 0], ["Li", "2d", 0, 0.5, 0.5], ["Li", "4g", 0, 0.3372, 0], ["Pt", "4h", 0, 0.1667, 0.5], ["O", "4i", 0.2319, 0, 0.7357], ["O", "8j", 0.249, 0.1735, 0.2668]], "relaxed_in": "r²SCAN", "starting_structure": "a calculated one from the Open Quantum Materials Database"}, "ground_state": {"method": "r²SCAN", "program": "dft", "energy_above_hull_meV_per_atom": 0, "magnetic_order": "none"}, "notes_on_the_results": {"notes": ["The bands have a gap of 2.35 eV, against a gap of 2.41 eV without spin–orbit coupling.", "Within 0.3 eV of their bottom, the conduction bands have minima at a point near k = (0.15, 0.99, 0.37) (2 valleys). Here k is in the reciprocal axes of the conventional cell. Valleys with a barrier of under 15 meV between them count as one.", "The highest power factor is sought among the dopings of 10¹⁷ to 10²¹ per cm³ that give the coefficient the carriers' own sign, and leave the Fermi level within 0.5 eV of the gap. At 600 and 900 K it is still rising at one of those limits."]}, "run_times": {"this_property": ["r²SCAN+SOC single point with band energies, 2 runs (12 atoms, 100 k-points): 12 s (bands at 89 k-points) and 14 s (bands at 116 k-points) on 16 vCPUs (AMD EPYC).", "BoltzTraP2, band interpolation and Boltzmann transport (12 atoms, 9 bands, 165 irreducible k-points): 8 s on 4 vCPUs (Intel Xeon).", "BoltzTraP2, band interpolation and search for valleys (12 atoms, 9 bands, 165 irreducible k-points): 2 s on 4 vCPUs (Intel Xeon).", "Together these used 7.6 vCPU-minutes."]}}